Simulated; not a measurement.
{"step": "SiH2I2* → SiH2I* + I*", "face": "Mo₅Si₃(110)", "about": "Part of a network of reactions for the thermal atomic layer deposition of Mo5Si3 on itself. The slab was cut from the crystal at rev-vdW-DF2's lattice (a = 9.661, c = 4.905 Å), and is 6.8 Å thick, with its lowest 39% of atoms held and Si outermost. In rev-vdW-DF2 it had the lowest surface energy of 18 endings of 3 low-index faces that aren't polar, each in its smallest cell, at chemical potentials midway between those of the film's equilibria with its two neighbouring solids. In rev-vdW-DF2's tests of this slab with Cl, CO and an adatom, a finer k-mesh than the energies' moved an energy of adsorption by up to 0.01 eV (0.7%), a wider cell (where the site was the same) by 0.010 eV (0.5%), and more held layers by 0.11 eV (5.8%), where the percentages are of those energies' mean size.", "method": "Plane-wave PAW DFT in our DFT code. rev-vdW-DF2 made the structures and vibrations, from starts that learned potentials proposed, and r²SCAN+rVV10, optB88-vdW and RPBE are single points on those structures. optB88-vdW is close kin to rev-vdW-DF2, so their agreement shows little, and RPBE has no dispersion, so it binds large fragments too weakly. A star marks what is adsorbed. Each fragment is alone in its cell on a clean face, where a film that grows is crowded and rough. Energies are electronic, with no zero-point energy unless they say so. The slab is Mo30Si24, with its lowest 21 atoms held, in a cell of 1.01 nm² by 22.5 Å, with a dipole correction. Its k-mesh is 2×2 shifted for structures and 3×3 for energies, which are extrapolated from a Gaussian smearing of 0.2 eV. Each energy had a search for lower electronic states. rev-vdW-DF2's also tested for a magnet, and the other methods have spin only where it found one. Wavenumbers are with the slab held still, so by the reduced mass the stretch of a bond to one of its atoms is too low, by up to about half where that atom is much the lighter. Reactants and products are each at their lowest found, and apart, from runs that aren't among those timed here. For a metal complex that any cycle doses, a whole silane, H2, O2, O3 and N2O, that is only among the forms in which it lands from the gas. Free molecules and solids were relaxed in rev-vdW-DF2 too, in cells and meshes of their own, and each method has one cutoff for them and the slab. Atoms count as bonded within 1.22 times the sum of their covalent radii plus 0.1 Å, and hollows of different stacking aren't told apart.", "search": "The learned potential PET-MAD began 18 scans and 40 guesses with the bonds half made, and refined the lowest, which it also tried at 24 other places. Another learned potential climbed from 32 copies of the lowest tops. DFT tried 1 of the lowest paths, and a lower one may exist. Moves between sites and conformers are taken to be faster than the step. One calculator jumped between all these structures, which is the likely cause of any warning on its trajectory's energy.", "known_errors": ["Against 15 barriers of small molecules on Ru, Rh, Ir and NiAl, derived from measurements (three are those of functionals that match molecular beams, one of them RPBE), the mean absolute error was 0.41 eV (46% of the mean size) in rev-vdW-DF2, 0.50 (55%) in r²SCAN+rVV10, 0.35 (39%) in optB88-vdW and 0.16 (18%) in RPBE. On average rev-vdW-DF2 put the 7 from the gas 0.56 eV (77%) too low, the 5 splittings on the surface 0.29 eV (31%) too low and the 3 recombinations 0.28 eV (22%) too high. In rev-vdW-DF2, 29 differences between them of over 0.2 eV (0.87 on average) were 58% off, and 86% had the right sign. So rev-vdW-DF2 missed our pass mark (0.2 eV and 25%, with differences under 50% off and 85% right in sign). RPBE met it. Trends between faces are barely tested. No measured case had a halogen, a precursor or a large ligand, or was on Mo or a silicide.", "A random 162 steps were searched again on PET-MAD alone, about three times as hard and from another seed. In rev-vdW-DF2 its top was over 0.1 eV lower (about 14% of a typical barrier) in 24, and that much higher in 11. Only 10 of the lower ones were converged saddles that lead to the products, and those were at most 0.5 eV lower.", "As a test of the program alone, VASP made r²SCAN+rVV10 single points on the same structures for 1099 steps of smaller fragments without spin. Its barriers differed from our DFT code's by a mean 0.004 eV (0.6% of their mean size), and by at most 0.03."], "outcome": "The top is a saddle that was converged on DFT's forces, with a negative curvature along its mode. DFT relaxations from its two sides gave the structures before and after it. Those could stop at 0.05 eV/Å, so either may be a shelf and no true minimum.", "top_above_the_reactants_eV": {"rev-vdW-DF2": 0.44, "r²SCAN+rVV10": 0.45, "optB88-vdW": 0.46, "RPBE": 0.43, "range": "0.03 eV, 7% of their mean size (0.02 eV without RPBE)"}, "top_above_the_free_molecule_eV": {"rev-vdW-DF2": -1.63, "r²SCAN+rVV10": -1.65, "optB88-vdW": -1.53, "RPBE": -0.1, "range": "1.55 eV, 126% of their mean size (0.12 eV without RPBE)", "signs": "agree"}, "reaction_energy_eV": {"rev-vdW-DF2": -0.87, "r²SCAN+rVV10": -0.95, "optB88-vdW": -0.92, "RPBE": -1.18, "range": "0.31 eV, 32% of their mean size (0.08 eV without RPBE)", "signs": "agree"}, "rates": {"about": "By transition-state theory, at kT/h over the highest in free energy of the top and the two sides, with no tunnelling, diffusion or count of equivalent paths. Where two fragments meet, a constant is per site, and is to be multiplied by both coverages. The adsorbate's atoms vibrate harmonically on a rigid slab, with imaginary modes and those under 50 cm⁻¹ raised to that, which understates the entropy of what is loosely bound.", "°C": [200, 300, 400], "forward": {"rev-vdW-DF2_zero_point_change_to_the_top_eV": -0.02, "rev-vdW-DF2_prefactor_over_the_top_at_300_°C_per_s": "6.5e+12", "log10_rate_constant_per_s": {"rev-vdW-DF2": [8.2, 9.1, 9.6], "r²SCAN+rVV10": [8.2, 9.0, 9.6], "optB88-vdW": [8.0, 8.9, 9.5], "RPBE": [8.4, 9.2, 9.7], "range": [0.4, 0.3, 0.2], "range_without_RPBE": [0.2, 0.2, 0.1]}}, "backward": {"rev-vdW-DF2_zero_point_change_to_the_top_eV": -0.03, "rev-vdW-DF2_prefactor_over_the_top_at_300_°C_per_s": "4.3e+12", "log10_rate_constant_per_s": {"rev-vdW-DF2": [-1.1, 1.3, 3.0], "r²SCAN+rVV10": [-2.0, 0.6, 2.4], "optB88-vdW": [-1.9, 0.7, 2.5], "RPBE": [-4.3, -1.3, 0.8], "range": [3.2, 2.6, 2.2], "range_without_RPBE": [0.9, 0.7, 0.6]}}, "from_the_gas": {"about": "Of an ideal gas that is trapped at every collision, and then either leaves or takes this step, on 15 sites a nm².", "collisions_per_site_and_s_at_10_Pa": [4800.0, 4400.0, 4000.0], "log10_chance_per_collision": {"rev-vdW-DF2": [0.0, 0.0, 0.0], "r²SCAN+rVV10": [0.0, 0.0, 0.0], "optB88-vdW": [0.0, 0.0, 0.0], "RPBE": [-4.2, -4.2, -4.2], "range": [4.2, 4.2, 4.2], "range_without_RPBE": [0.0, 0.0, 0.0]}}}, "in_rev-vdW-DF2": {"apart": {"SiH2I2*": "I to 2 Mo (×2); Si to 1 Si", "I*": "I to 2 Mo", "SiH2I*": "Si to 2 Mo; H to 1 Mo"}, "along_the_path": {"before": {"eV_against_the_top_on_the_structures_mesh": -0.42, "parting_Si2–I5_Å": 2.76, "bonded": "I to 2 Mo (×2); Si to 1 Si"}, "top": {"eV_against_the_top_on_the_structures_mesh": 0.0, "parting_Si2–I5_Å": 3.46, "bonded": "I to 2 Mo (×2); Si to 1 Mo and 1 Si"}, "after": {"eV_against_the_top_on_the_structures_mesh": -0.05, "parting_Si2–I5_Å": 3.54, "bonded": "I to 2 Mo and 1 Si; Si to 1 Mo and 2 Si; I to 2 Mo"}}, "at_the_top": {"bonds_to_the_slab_Å": {"I1–Mo(s)": [2.87, 2.96], "Si2–Si(s)": [2.34], "Si2–Mo(s)": [2.79], "I5–Mo(s)": [2.83, 2.83]}, "own_bonds_Å": {"I1–Si2": 2.77, "Si2–H3": 1.5, "Si2–H4": 1.5}, "bader_charge_e": -0.52, "bader_charges_e": {"I1": -0.31, "Si2": 1.39, "H3": -0.63, "H4": -0.63, "I5": -0.35}, "work_function_eV": {"clean": 4.92, "with_it": 4.46}, "d_band_centre_of_the_bonded_atoms_when_clean_eV": -0.32, "largest_move_of_a_slab_atom_Å": 0.23, "wavenumbers_cm-1": "22i 47 59 80 84 93 121 165 265 446 514 661 859 2061 2095", "structure_Å": "I1 0.00 0.00 1.59; Si2 -1.59 2.22 1.17; H3 -1.15 3.38 2.02; H4 -2.62 1.42 1.91; I5 -4.46 4.12 1.57; Mo(s) 0.28 1.57 -0.80; Mo(s) -1.47 -0.52 -0.92; Si(s) -2.43 2.26 -1.01; Mo(s) -3.27 4.87 -0.89; Mo(s) -5.13 2.91 -0.90"}}, "doubts": ["Some of these results are doubtful; see the notes after them."], "notes_on_the_results": {"doubts": ["On PET-MAD the molecule broke as it landed in 35 of 112 tries, so it probably also has a faster way to split than this one."]}, "run_times": ["a search for a fragment's poses with the learned potential PET-MAD (59 atoms): 610 s on 16 vCPUs (AMD EPYC).", "a search for a step's saddles with the learned potential PET-MAD (59 atoms): 579 s on 16 vCPUs (AMD EPYC).", "rev-vdW-DF2 search for a saddle and its ends in our DFT code, with the learned potential PET-MAD choosing the steps (59 atoms): 347 s on 16 vCPUs (Intel Xeon).", "rev-vdW-DF2 relaxation of a slab in our DFT code (54 atoms): 20 s on 16 vCPUs (AMD EPYC).", "rev-vdW-DF2 single point on a slab in our DFT code, with a search for lower electronic states, 3 runs (54 to 59 atoms): 14 to 135 s each on 16 vCPUs (AMD EPYC, Intel Xeon).", "r²SCAN+rVV10 single point on a slab in our DFT code, with a search for lower electronic states, 2 runs (54 to 59 atoms): 105 to 109 s each on 16 vCPUs (Intel Xeon).", "optB88-vdW single point on a slab in our DFT code, with a search for lower electronic states, 2 runs (54 to 59 atoms): 19 to 70 s each on 16 vCPUs (AMD EPYC, Intel Xeon).", "RPBE single point on a slab in our DFT code, with a search for lower electronic states, 2 runs (54 to 59 atoms): 16 to 19 s each on 16 vCPUs (AMD EPYC).", "searches for saddles and their ends with a learned potential, and not DFT (59 atoms): 21 s on one shared H100.", "rev-vdW-DF2 force constants of an adsorbate by finite differences in our DFT code (59 atoms): 269 s on 16 vCPUs (Intel Xeon)."]}